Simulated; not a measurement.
{"formula": "Fr2PbS2", "space_group": "P2_1/c", "property": "relaxed structure and formation energy", "method": {"name": "r²SCAN+rVV10", "program": "dft", "known_error": "On compounds with a large volume per atom in our tests, it missed measured formation enthalpies by 0.06 eV per atom and volumes by 1.7% on average."}, "notes": ["The values with spin–orbit coupling rest on a further run, with no atom moved. All the others leave it out. In our tests on four compounds of Pb, formation energies lay 0.12 eV per atom below measured enthalpies on average without the coupling, and 0.03 below with it.", "The hull is built from a list of measured and predicted phases of these elements, in the same method. Most of those were relaxed by a learned potential and then loosely by DFT, which in a few left the potential's cell as it was.", "A label such as Fr1 counts that element's sites, in the structure's order.", "The formation energy is relative to bcc Fr (a calculated form, as the solid has never been made), fcc Pb and orthorhombic S₈.", "Our list of phases has no other structure of this formula, so none was compared.", "Nearly all the compounds of Fr from which the hull is built are copies of like elements' compounds, so a missing competing phase is likelier than usual.", "Francium has no stable isotope, so this crystal is radioactive.", "The gap in r²SCAN+rVV10 is typically 20 to 30% too narrow, by our tests.", "With spin–orbit coupling a gap in r²SCAN+rVV10 is usually too narrow, so it needn't be nearer the real one than the gap without."], "caution": "Some of these results are doubtful; see the notes after them.", "structure": {"cell": {"a": 10.15, "b": 8.858, "c": 9.152, "beta": 107.07}, "sites": [["Fr", "4e", 0.062, 0.2148, 0.0343], ["Fr", "4e", 0.3203, 0.6459, 0.9685], ["Pb", "4e", 0.358, 0.1197, 0.8756], ["S", "4e", 0.1413, 0.5498, 0.252], ["S", "4e", 0.4299, 0.4717, 0.6713]], "relaxed_in": "r²SCAN+rVV10", "before_relaxation": {"source": "a guess, made by putting other elements into another crystal's structure, with its cell estimated from like compounds, by learned potentials and a fit to DFT's volumes", "space_group": "P2_1/c", "cell": {"a": 11.066, "b": 9.096, "c": 8.768, "beta": 106.53}, "sites": [["Fr", "4e", 0.0365, 0.2317, 0.0188], ["Fr", "4e", 0.325, 0.6497, 0.9911], ["Pb", "4e", 0.3553, 0.1283, 0.9202], ["S", "4e", 0.1527, 0.5346, 0.2772], ["S", "4e", 0.4572, 0.5225, 0.6926]]}}, "values": {"formation_energy_eV_per_atom": -1.029, "energy_above_hull_meV_per_atom": 0, "band_gap_eV": 2.01, "gap_is_direct": true, "least_direct_gap_eV": 2.01, "density_g_per_cm3": 6.06, "volume_Å3_per_atom": 39.33, "magnetic_order": "none", "formation_energy_with_spin_orbit_eV_per_atom": -1.006, "band_gap_with_spin_orbit_eV": 1.85, "least_direct_gap_with_spin_orbit_eV": 1.85, "dimensions_of_bonding": 3, "is_polar": false, "nearest_neighbours_Å": {"Pb–S": 2.63, "Fr–S": 3.51}, "neighbours": {"Fr1": "5 S at 3.51 to 3.94 Å and 2 Pb at 3.80 and 3.93 Å", "Fr2": "5 S at 3.52 to 3.87 Å and 1 Pb at 3.78 Å [1 more S at 4.28 Å]", "Pb": "3 S (1 at 2.63, 1 at 2.66 and 1 at 2.71 Å) [PbS₃ trigonal pyramid]", "S1": "1 Pb at 2.63 Å and 6 Fr at 3.51 to 3.75 Å", "S2": "2 Pb at 2.66 and 2.71 Å (89° apart) and 4 Fr at 3.58 to 3.94 Å"}, "shortest_distances_of_other_pairs_Å": {"Pb–Pb": 3.76, "Fr–Fr": 4.0}, "lowest_mixture_of_other_formulas": [{"formula": "Fr2S", "space_group": "Pnma", "share_of_atoms": 0.6, "formation_energy_eV_per_atom": -1.187, "structure_is_by_analogy": true}, {"formula": "PbS", "space_group": "Fm-3m", "share_of_atoms": 0.4, "formation_energy_eV_per_atom": -0.671, "structure_is_from": "the Materials Project"}], "energy_above_that_mixture_meV_per_atom": -49}, "notes_on_the_results": {"notes": ["DFT reaches this structure both by itself and after a learned potential has taken the relaxation's first steps. No distortion of lower symmetry was looked for, except any that an order of spins or orbitals brings, so the crystal may be unstable against one.", "The crystal's relaxation moved far from the starting structure.", "Through its 3 S, Pb shares an edge with 1 Pb. That count leaves out Fr.", "No moments survive from a start with parallel spins.", "The band gap is direct, at Γ."]}, "run_times": {"relaxation_and_ground_state": ["The learned potential PET-MAD, first guess at the structure, which DFT may not use (20 atoms): 16 s on 4 vCPUs (AMD EPYC).", "r²SCAN+rVV10 single point, 2 runs (20 atoms, 18 k-points, spin-polarised): 57 to 88 s each on 16 vCPUs (Intel Xeon).", "r²SCAN+rVV10 single point (20 atoms, 12 k-points): 73 s on 4 vCPUs (Intel Xeon).", "r²SCAN+rVV10 relaxation, 4 runs (20 atoms): from 38 s (12 k-points, 2 steps) to 4.6 min (12 k-points, 13 steps) on 16 vCPUs (Intel Xeon), summing to 10 min.", "r²SCAN+rVV10 single point with band energies, 2 runs (20 atoms, 18 k-points): 35 s (bands at 5 k-points) and 70 s (bands at 59 k-points) on 16 vCPUs (Intel Xeon).", "r²SCAN+rVV10+SOC single point with band energies, 2 runs (20 atoms, 12 k-points): 6.2 min (bands at 12 k-points) and 27 min (with a search for the band edges over many further k-points) on 16 vCPUs.", "Together these used 13 vCPU-hours."]}}